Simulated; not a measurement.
{"material": "amorphous SiO₂/largely crystalline HfO₂ with an oxide layer of 75% Sr and 25% Te", "family": "dipole layers between amorphous silica and largely crystalline hafnia", "design": {"dopant": "Te", "codopant": "Sr", "share": 75}, "added_cations_1e14_per_cm2": {"Sr": 5.44, "Te": 1.81}, "method": "Learned potentials made this structure. NEP89 quenched the two films, and PET-MAD relaxed them, and then, with every mass set to 25 u, melted the middle of the stack at 5000 K, held it at 3200 K for 4.5 ps, cooled it to 1400 K in 9 ps and then to 100 K, and relaxed it. r²SCAN at 500 eV (PAW, Γ point, dipole correction) then relaxed it for up to 12 steps, towards 0.12 eV/Å. Atoms tagged 0 stayed where the potentials put them, and those tagged 2 moved as one body. The undoped stacks' and crystalline oxides' values were calculated beforehand in the DFT code, with the same PAW files. A threshold shift is the vacuum step of a blank, which is the same stack with a layer of HfO₂, less this stack's.", "check_against_measurements": "This method missed its check: for six elements, differences between mean shifts were 0.32 V off, where 0.25 was allowed and predicting no change gives 0.44. That supports a large change's direction, and not its size. The other quantities are unchecked. Measured with Sr alone, in other stacks: the most negative of five caps of unknown dose (Kirsch et al., Applied Physics Letters, 2008), whose shifts were 0.25 to 0.6 V in size (Sivasubramani et al., VLSI Symposium 2007). No measured shift was compared for Te.", "limits": "There is no silicon channel, gate metal or fixed charge, and the layer was put at the interface by hand. The potentials have no explicit long-range electrostatics. PET-MAD's energies favour large dipoles more than r²SCAN's do, so it probably exaggerates differences between layers. The slab's free faces can set its gap. The melt's height is fixed by an assumed volume for each oxide, which the added thickness mostly repeats.", "note": "This is one small glass. Its step scatters from glass to glass by 0.6 to 1.2 V, depending on the layer, so only the mean of many is a prediction. A state's shares are as the DFT code divides it among the atoms, and another division would give other shares.", "zero_of_the_shifts": "The blank only adds HfO₂ to HfO₂, which should shift nothing, yet its vacuum step lies 0.26 ± 0.05 V from that of the stack with no layer, for an unknown cause. So the zero of these shifts is unsure by about that much, and those from the blank were mostly more negative than the measured ones.", "threshold_shift_of_all_cells_V": {"mean": -1.175, "standard_error": 0.09, "cells": 128, "mean_from_the_stack_with_no_layer": -0.911}, "r2SCAN": {"vacuum_step_hafnia_less_silica_eV": -0.299, "slab_gap_eV": 3.506, "highest_filled_state_shares": {"O": 0.95, "Si": 0.0, "Hf": 0.04, "Sr": 0.0, "Te": 0.0}, "lowest_empty_state_shares": {"O": 0.45, "Si": 0.01, "Hf": 0.02, "Sr": 0.02, "Te": 0.5}, "threshold_shift_V": -1.309, "largest_force_left_eV_per_angstrom": 0.411, "dopants": {"Sr": {"effective_coordination_number": 5.59, "oxygen_bond_angstrom": 2.53, "share_of_its_oxygens_on_Si": 0.42, "share_of_its_oxygens_on_Hf": 0.5}, "Te": {"effective_coordination_number": 2.95, "oxygen_bond_angstrom": 1.879, "share_of_its_oxygens_on_Si": 0.17, "share_of_its_oxygens_on_Hf": 0.5}}, "Si_O_Si_bridges": 45, "oxygens_on_one_Si": 6, "O_O_bonds": 0}, "structure_from_the_learned_potentials": {"cell_angstrom": [10.5, 10.5, 29.0], "elements": "O O O Si O Si O Si O O O Si Si O Si O Si O O Si O O O Si Si O O O Si Si O Si O Si O Si O Si O Si O O Si O Si O O O O Si O O O O O O O O O O Si O Si O Si O O O O O Si O Hf Hf O Hf O O O O O O Hf O Hf Hf O Hf O Hf O O O O O Hf Hf Hf O O Hf O Hf O O O O Hf Hf O O O Hf O O O Hf O O Hf O O O Hf O O O O O O Hf O Hf O O O Hf O O Hf O O Hf O O O O Sr Sr Te Te O Sr O Sr Sr O O O Sr O O", "tags": "111010011010001111101001000000111001010101100100101101010011110010001110222112122122121111221112111212121121212122121122212221212111212212121221111111111111111111", "positions_angstrom": [[2.6, 5.924, 9.9], [3.175, 1.667, 11.188], [4.674, 0.222, 9.696], [3.048, 6.274, 8.347], [6.593, 7.302, 12.396], [3.704, 4.766, 5.881], [3.866, 1.414, 7.392], [5.128, 10.485, 12.893], [0.521, 8.816, 12.253], [5.513, 8.206, 5.267], [5.686, 5.803, 9.648], [8.765, 9.824, 6.199], [5.03, 0.634, 8.208], [2.208, 0.648, 5.443], [3.424, 0.127, 10.706], [6.461, 9.827, 12.199], [5.643, 7.229, 8.895], [8.552, 8.507, 11.305], [8.543, 1.674, 9.746], [8.962, 6.721, 6.39], [4.128, 6.538, 12.008], [8.94, 5.704, 7.67], [10.147, 10.12, 5.355], [2.801, 5.706, 11.516], [7.987, 1.631, 8.186], [7.657, 6.452, 5.42], [0.04, 3.918, 8.827], [5.44, 9.821, 7.317], [5.764, 9.775, 5.71], [8.961, 4.293, 8.467], [3.857, 9.857, 12.041], [6.965, 8.522, 11.378], [0.753, 1.397, 8.772], [3.611, 1.467, 5.791], [2.461, 5.691, 5.278], [5.545, 6.072, 12.659], [8.666, 0.412, 7.389], [9.171, 1.896, 11.263], [1.766, 6.825, 7.525], [0.924, 10.307, 8.962], [6.324, 6.992, 7.464], [7.842, 4.36, 9.709], [3.651, 3.079, 10.515], [6.371, 1.542, 8.259], [6.106, 6.777, 5.858], [9.499, 0.413, 11.861], [8.414, 3.063, 7.537], [5.112, 5.533, 5.455], [2.214, 10.0, 9.895], [1.471, 6.856, 5.916], [6.304, 8.311, 9.904], [10.223, 9.575, 9.716], [4.819, 0.511, 5.115], [3.342, 4.124, 11.713], [8.879, 8.308, 6.795], [5.19, 3.292, 10.026], [3.632, 4.993, 7.502], [3.628, 3.132, 5.469], [1.6, 5.751, 12.55], [0.255, 2.566, 11.052], [9.915, 9.423, 11.321], [6.237, 4.753, 11.919], [1.202, 9.896, 5.861], [1.726, 8.403, 5.382], [6.323, 4.48, 10.298], [1.096, 9.805, 7.466], [4.09, 7.516, 8.545], [7.354, 10.024, 5.383], [8.411, 2.739, 12.343], [2.454, 3.254, 9.433], [0.9, 2.784, 9.552], [10.402, 6.494, 5.649], [4.171, 9.372, 23.451], [9.428, 9.367, 23.463], [5.318, 0.619, 23.885], [2.991, 9.411, 19.796], [1.805, 4.082, 20.209], [0.391, 2.367, 22.067], [7.28, 2.75, 18.172], [5.643, 5.871, 22.066], [5.314, 4.122, 23.88], [4.22, 0.447, 19.694], [4.167, 5.868, 23.451], [8.174, 2.367, 21.88], [3.372, 2.399, 16.33], [1.509, 0.619, 22.349], [9.515, 0.385, 19.564], [0.778, 7.371, 18.113], [3.946, 0.244, 16.883], [8.505, 5.965, 19.665], [0.394, 9.368, 22.068], [8.169, 5.87, 21.88], [1.71, 0.687, 20.206], [9.571, 4.179, 20.047], [4.353, 4.089, 20.126], [1.504, 7.618, 22.345], [5.831, 4.106, 18.646], [3.297, 2.258, 19.765], [7.04, 7.565, 20.243], [2.878, 0.624, 23.824], [0.561, 0.706, 18.372], [0.071, 7.613, 23.878], [3.238, 5.827, 19.766], [5.313, 7.619, 23.882], [7.075, 9.056, 18.085], [7.056, 4.161, 20.264], [8.132, 0.619, 23.842], [5.779, 7.482, 18.321], [4.168, 2.368, 23.453], [4.521, 2.591, 18.154], [2.916, 5.865, 21.862], [8.974, 8.836, 14.76], [1.505, 4.117, 22.346], [2.922, 9.38, 21.863], [2.161, 3.708, 15.52], [5.649, 9.372, 22.072], [8.433, 2.37, 19.722], [7.11, 5.869, 18.199], [2.874, 4.12, 23.819], [9.426, 2.364, 23.463], [0.389, 5.866, 22.063], [9.52, 7.858, 19.332], [8.128, 7.619, 23.837], [6.759, 4.119, 22.362], [0.07, 4.116, 23.881], [4.943, 9.691, 14.365], [2.921, 2.366, 21.862], [4.602, 5.696, 18.155], [2.874, 7.621, 23.814], [7.114, 0.669, 20.193], [8.158, 9.349, 19.763], [4.265, 7.796, 19.612], [9.423, 5.865, 23.462], [9.948, 5.734, 18.101], [8.127, 4.118, 23.836], [8.178, 9.376, 21.881], [0.534, 4.106, 18.639], [0.075, 0.616, 23.883], [1.782, 7.483, 20.142], [6.763, 0.62, 22.366], [1.25, 7.383, 16.22], [5.648, 2.369, 22.073], [6.758, 7.62, 22.363], [2.657, 0.945, 14.848], [5.185, 1.526, 13.069], [4.882, 7.988, 16.592], [1.991, 5.672, 18.189], [6.164, 0.741, 17.64], [6.64, 3.044, 13.998], [9.319, 0.17, 14.981], [3.323, 9.723, 15.475], [7.61, 0.754, 15.442], [1.74, 2.944, 13.28], [1.63, 9.374, 18.274], [0.354, 7.304, 13.958], [3.51, 5.786, 15.914], [1.984, 2.302, 18.108], [4.944, 3.327, 15.762], [9.958, 2.46, 18.242], [6.676, 8.051, 14.944], [5.518, 5.878, 14.233], [10.211, 0.036, 16.661]]}, "structure_after_r2SCAN": {"cell_angstrom": [10.5, 10.5, 29.0], "elements": "O O O Si O Si O Si O O O Si Si O Si O Si O O Si O O O Si Si O O O Si Si O Si O Si O Si O Si O Si O O Si O Si O O O O Si O O O O O O O O O O Si O Si O Si O O O O O Si O Hf Hf O Hf O O O O O O Hf O Hf Hf O Hf O Hf O O O O O Hf Hf Hf O O Hf O Hf O O O O Hf Hf O O O Hf O O O Hf O O Hf O O O Hf O O O O O O Hf O Hf O O O Hf O O Hf O O Hf O O O O Sr Sr Te Te O Sr O Sr Sr O O O Sr O O", "tags": "111010011010001111101001000000111001010101100100101101010011110010001110222112122122121111221112111212121121212122121122212221212111212212121221111111111111111111", "positions_angstrom": [[2.632, 5.912, 9.904], [3.134, 1.604, 11.148], [4.691, 0.195, 9.683], [3.048, 6.274, 8.347], [6.692, 7.135, 12.303], [3.704, 4.766, 5.881], [3.866, 1.414, 7.392], [5.254, 10.408, 12.737], [0.626, 8.86, 12.184], [5.513, 8.206, 5.267], [5.636, 5.749, 9.612], [8.765, 9.824, 6.199], [5.03, 0.634, 8.208], [2.208, 0.648, 5.443], [3.429, 0.082, 10.671], [6.571, 9.654, 12.169], [5.639, 7.193, 8.891], [8.674, 8.348, 11.244], [8.526, 1.684, 9.744], [8.962, 6.721, 6.39], [4.166, 6.453, 12.068], [8.94, 5.704, 7.67], [10.147, 10.12, 5.355], [2.861, 5.628, 11.501], [7.987, 1.631, 8.186], [7.657, 6.452, 5.42], [0.04, 3.918, 8.827], [5.44, 9.821, 7.317], [5.764, 9.775, 5.71], [8.961, 4.293, 8.467], [3.93, 9.761, 11.954], [7.083, 8.372, 11.335], [0.757, 1.383, 8.757], [3.611, 1.467, 5.791], [2.461, 5.691, 5.278], [5.625, 5.952, 12.627], [8.666, 0.412, 7.389], [9.154, 1.855, 11.262], [1.766, 6.825, 7.525], [0.936, 10.296, 8.955], [6.324, 6.992, 7.464], [7.824, 4.35, 9.681], [3.644, 3.007, 10.495], [6.371, 1.542, 8.259], [6.106, 6.777, 5.858], [9.429, 0.338, 11.788], [8.414, 3.063, 7.537], [5.112, 5.533, 5.455], [2.232, 9.947, 9.854], [1.471, 6.856, 5.916], [6.376, 8.24, 9.874], [10.224, 9.559, 9.673], [4.819, 0.511, 5.115], [3.386, 4.056, 11.69], [8.879, 8.308, 6.795], [5.157, 3.23, 9.935], [3.632, 4.993, 7.502], [3.628, 3.132, 5.469], [1.626, 5.606, 12.503], [0.234, 2.525, 11.027], [9.955, 9.377, 11.276], [6.221, 4.627, 11.84], [1.202, 9.896, 5.861], [1.726, 8.403, 5.382], [6.284, 4.412, 10.222], [1.096, 9.805, 7.466], [4.09, 7.516, 8.545], [7.354, 10.024, 5.383], [8.478, 2.704, 12.394], [2.436, 3.243, 9.434], [0.891, 2.766, 9.538], [10.402, 6.494, 5.649], [4.176, 8.782, 22.96], [9.433, 8.777, 22.972], [5.323, 0.029, 23.394], [2.949, 8.821, 19.321], [1.781, 3.531, 19.643], [0.397, 1.777, 21.575], [7.118, 2.12, 17.675], [5.649, 5.281, 21.575], [5.319, 3.532, 23.389], [4.164, -0.104, 19.107], [4.172, 5.278, 22.959], [8.179, 1.777, 21.389], [3.009, 2.099, 15.953], [1.514, 0.029, 21.857], [9.479, -0.192, 19.083], [0.712, 6.833, 17.674], [3.41, -0.084, 16.331], [8.519, 5.352, 19.159], [0.4, 8.779, 21.577], [8.174, 5.281, 21.388], [1.705, 0.1, 19.754], [9.555, 3.58, 19.419], [4.354, 3.49, 19.681], [1.509, 7.028, 21.853], [5.8, 3.571, 18.226], [3.262, 1.719, 19.302], [7.024, 6.994, 19.755], [2.883, 0.034, 23.333], [0.539, 0.133, 17.942], [0.076, 7.023, 23.387], [3.18, 5.25, 19.306], [5.319, 7.029, 23.39], [7.091, 8.463, 17.559], [7.072, 3.56, 19.783], [8.137, 0.029, 23.35], [5.74, 6.9, 17.952], [4.174, 1.778, 22.962], [4.394, 2.174, 17.524], [2.922, 5.276, 21.37], [8.902, 8.694, 14.262], [1.51, 3.527, 21.855], [2.928, 8.79, 21.372], [1.393, 3.297, 15.773], [5.654, 8.782, 21.58], [8.39, 1.797, 19.174], [7.076, 5.258, 17.734], [2.88, 3.53, 23.328], [9.431, 1.775, 22.972], [0.394, 5.276, 21.572], [9.492, 7.272, 18.879], [8.134, 7.03, 23.345], [6.764, 3.53, 21.871], [0.076, 3.526, 23.39], [4.888, 9.758, 14.24], [2.927, 1.777, 21.371], [4.567, 5.156, 17.734], [2.88, 7.031, 23.322], [7.063, 0.066, 19.687], [8.13, 8.778, 19.272], [4.244, 7.222, 19.254], [9.428, 5.275, 22.971], [9.904, 5.191, 17.547], [8.133, 3.528, 23.345], [8.183, 8.787, 21.389], [0.544, 3.525, 17.921], [0.08, 0.026, 23.392], [1.756, 6.917, 19.684], [6.769, 0.03, 21.874], [1.163, 6.965, 15.775], [5.653, 1.779, 21.581], [6.764, 7.03, 21.872], [2.417, 0.889, 14.204], [5.39, 1.445, 12.71], [4.8, 7.583, 16.365], [1.971, 5.212, 17.706], [5.838, 0.092, 17.292], [6.471, 3.05, 13.919], [9.192, -0.016, 14.682], [2.984, 9.657, 14.724], [7.467, 0.22, 15.333], [1.475, 3.099, 13.209], [1.532, 8.794, 17.875], [0.118, 7.11, 13.658], [3.387, 5.602, 15.57], [1.893, 1.727, 17.769], [4.162, 3.266, 14.948], [9.877, 1.852, 17.677], [6.658, 8.055, 14.93], [5.693, 5.698, 14.181], [10.381, -0.45, 16.099]]}, "run_times": ["melt and quench of 2 cells with the learned potential PET-MAD, 64 runs (162 atoms): 2,706 to 5,179 s each on 4 vCPUs (AMD EPYC, Intel Xeon).", "r²SCAN relaxation, 128 runs (162 atoms): 121 to 1,333 s each on 16 vCPUs (AMD EPYC, Intel Xeon).", "HSE06 single point, 4 runs (162 atoms): 609 to 1,243 s each on 16 vCPUs (AMD EPYC, Intel Xeon)."]}